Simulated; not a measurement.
{"formula": "YRu2AlC", "space_group": "Cmcm", "property": "electric field gradients and quadrupole couplings", "method": {"name": "r²SCAN", "program": "dft", "known_error": "In our tests on 74 crystals, 83 quadrupole couplings of various elements lay typically 10% from the measured ones, and within 25% four times in five, though small ones can be far off."}, "notes": ["The gradients are for atoms at rest. Vzz is the tensor's principal value of largest size. A coupling is the size of eQVzz/h, for the isotope's tabulated quadrupole moment Q (Stone, IAEA, INDC(NDS)-0833, 2021)."], "caution": "Some of these results are doubtful; see the notes after them.", "values": {"sites": {"Y": {"Vzz_1e21_V_per_m2": 1.8, "asymmetry": 0.21}, "Ru": {"Vzz_1e21_V_per_m2": -4.75, "asymmetry": 0.66, "isotope": "101Ru", "quadrupole_coupling_size_MHz": 52.8, "highest_NQR_line_MHz": 14.8}, "Al": {"Vzz_1e21_V_per_m2": 1.85, "asymmetry": 0.32, "Vzz_axis": "along b", "isotope": "27Al", "quadrupole_coupling_size_MHz": 6.55, "highest_NQR_line_MHz": 1.93}, "C": {"Vzz_1e21_V_per_m2": -3.14, "asymmetry": 0.2}}}, "structure": {"cell": {"a": 3.898, "b": 11.129, "c": 7.204}, "sites": [["Y", "4c", 0, 0.4517, 0.25], ["Ru", "8f", 0, 0.1624, 0.0554], ["Al", "4c", 0, 0.7281, 0.25], ["C", "4a", 0, 0, 0]], "relaxed_in": "r²SCAN", "starting_structure": "a calculated one from the Alexandria database"}, "ground_state": {"method": "r²SCAN", "program": "dft", "energy_above_hull_meV_per_atom": 36, "magnetic_order": "none"}, "notes_on_the_results": {"notes": ["By Löwdin's projections, Al's p orbital along the axis of Vzz holds 0.77 electrons, and the two across it 0.78 each on average. These counts move charge from anions to cations, so they compare only between sites with like neighbours, and to about 0.03 electron. In our tests an imbalance of under 0.2 electron followed the gradient poorly.", "At Y, Ru and C, a coarser mesh of k-points may change the gradient by up to a quarter, or by 0.04 × 10²¹ V/m² where it is small."]}, "run_times": {"this_property": ["r²SCAN single point with electric field gradients, 2 runs (10 atoms): 12 s (1,152 k-points) and 19 s (2,400 k-points) on 16 vCPUs (AMD EPYC).", "r²SCAN single point (10 atoms, 540 k-points): 31 s on 4 vCPUs (AMD EPYC).", "Together these used 10 vCPU-minutes."]}}